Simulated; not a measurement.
{"material": "amorphous La₁O₀.₉₁N₀.₃₉ on SiGe", "family": "amorphous insulators on silicon, germanium and other cubic channels", "design": {"channel": "SiGe", "host": "La", "guest": null, "share": 0.4, "nitrogen": 0.3}, "what": "one periodic stack of amorphous La₁O₀.₉₁N₀.₃₉ and SiGe(001), with two interfaces", "formula": "La47Ge44N23O52Si44", "method": "A stack is periodic, with two abrupt interfaces on SiGe(001), and has no native oxide, interlayer, hydrogen or fixed charge. The insulator has just enough extra anions to take the electrons of the faces' cut bonds. The channel is an unstrained, ordered cell of eight atoms, and not a random alloy. The insulator was melted and quenched between the faces by the learned potential PET-MAD, with every mass set to 25 u, under restraints that keep the channel whole, its back bonds free of anions, the anions apart and the film unpolarised. Then r²SCAN relaxed it for up to about eight steps at one k-point, with the channel's inner planes held, and lined up the two sides by the potentials at their atoms. The insulator's edges are medians over 6 cells of the glass alone, which PET-MAD quenched and r²SCAN relaxed. They are from PBE0 with 1/ε∞ of exact exchange, in one snapshot of PET-MAD's zero-point and 300 K vibrations. The channel's edges are HSE06's at r²SCAN's lattice, with the valence edge raised as spin–orbit coupling raises r²SCAN's. The code is our DFT code, but for the channel's lattice and spin–orbit shift and the glass's ε∞, which are VASP's.", "check_against_measurements": {"summary": "This method failed its check, against internal photoemission from one group on 12 channels and photoemission from seven groups on silicon. Between channels, a change in the insulator's conduction edge over the channel's valence edge was 0.68 eV off (root mean square), where 0.5 was allowed and predicting no change gives 0.70. A change of insulator was 0.69 eV off for electrons, against 0.64, and 0.87 for holes, against 0.92. Without silica, both were about twice as far off as predicting no change. Against internal photoemission, the conduction edges of insulators other than silica lay 0.5 eV too low on silicon, on average, and 0.5 eV too high on germanium. Barriers for holes were 0.7 eV too high on average, and Al₂O₃'s and HfO₂'s on silicon 0.9 to 2.3 eV too high. Nine of the alloy channels weren't compared, SiGe among them. The channel's gap, which the barrier for electrons subtracts, is unchecked, as are the density, the permittivity and the bonds.", "properties": {}}, "caveats": ["The potential feels no long-range field, and it sets where the ions near the interface end up, and so the interface's dipole. Melting eight pairs again in r²SCAN moved their mean barriers by up to 0.7 eV, and the standard errors leave that out.", "A stack has a gap if r²SCAN gives it over 0.3 eV at its one k-point. The others are averaged in, and the mean is unsound if they are the majority.", "By our own rule, a cell is partly crystallised if its cations' strongest Bragg peak is over half a perfect crystal's. Glassy ones have 0.15 to 0.4 of it, and some lie between.", "The hybrid's gaps of these glasses can miss those of real films by about 2 eV either way. Silica's is 9.9 eV against a measured 8.9 (Afanas'ev and Stesmans, 2000)."], "this_stack": {"electron_barrier_ev": null, "hole_barrier_ev": null, "r2scan_gap_at_one_k_point_ev": 0.048}, "mean_of_all_stacks": {"electron_barrier_ev": null, "hole_barrier_ev": null, "percent_with_a_gap": 40.0}, "partly_crystallised": false, "strongest_bragg_peak_of_the_cations": 0.226, "mean_atom_of_the_channel_faces": {"bonds_to_insulator_anions": 1.688, "bonds_to_insulator_cations": 0.0, "bonds_along_the_face": 0.25, "share_with_under_four_bonds": 0.062}, "largest_force_left_ev_angstrom": 0.768, "quench_ps": 14.1, "structure_from_learned_potential": {"lattice_angstrom": [[11.106, 0.0, 0.0], [0.0, 11.106, 0.0], [0.0, 0.0, 34.422]], "sites_fractional": [["Si", 0.0356, 0.0294, 0.4084], ["Ge", 0.2389, 0.2519, 0.407], ["Si", 0.9753, 0.4652, 0.4121], ["Ge", 0.2866, 0.7943, 0.3959], ["Si", 0.4553, 0.955, 0.4002], ["Ge", 0.7633, 0.2585, 0.4046], ["Si", 0.533, 0.507, 0.4079], ["Ge", 0.7214, 0.7316, 0.4037], ["Si", 0.112, 0.3722, 0.3649], ["Ge", 0.3756, 0.1277, 0.3642], ["Si", 0.1211, 0.8839, 0.3618], ["Ge", 0.3842, 0.6173, 0.3645], ["Si", 0.6263, 0.3742, 0.3631], ["Ge", 0.8839, 0.119, 0.3664], ["Si", 0.6129, 0.8706, 0.3626], ["Ge", 0.8818, 0.6198, 0.3675], ["Si", 0.0001, 0.2463, 0.3234], ["Ge", 0.2475, 0.0051, 0.3218], ["Si", 0.0018, 0.7476, 0.3244], ["Ge", 0.2415, 0.4989, 0.3247], ["Si", 0.5044, 0.2485, 0.3235], ["Ge", 0.7461, 0.9998, 0.325], ["Si", 0.4998, 0.7448, 0.3219], ["Ge", 0.7503, 0.5026, 0.3238], ["Si", 0.1223, 0.125, 0.2823], ["Ge", 0.3778, 0.375, 0.2823], ["Si", 0.1223, 0.625, 0.2823], ["Ge", 0.3778, 0.875, 0.2823], ["Si", 0.6223, 0.125, 0.2823], ["Ge", 0.8778, 0.375, 0.2823], ["Si", 0.6223, 0.625, 0.2823], ["Ge", 0.8778, 0.875, 0.2823], ["Si", 0.0027, 0.0, 0.242], ["Ge", 0.2472, 0.25, 0.242], ["Si", 0.0027, 0.5, 0.242], ["Ge", 0.2472, 0.75, 0.242], ["Si", 0.5027, 0.0, 0.242], ["Ge", 0.7472, 0.25, 0.242], ["Si", 0.5027, 0.5, 0.242], ["Ge", 0.7472, 0.75, 0.242], ["Si", 0.1223, 0.375, 0.2017], ["Ge", 0.3778, 0.125, 0.2017], ["Si", 0.1223, 0.875, 0.2017], ["Ge", 0.3778, 0.625, 0.2017], ["Si", 0.6223, 0.375, 0.2017], ["Ge", 0.8778, 0.125, 0.2017], ["Si", 0.6223, 0.875, 0.2017], ["Ge", 0.8778, 0.625, 0.2017], ["Si", 0.0027, 0.25, 0.1613], ["Ge", 0.2472, 0.0, 0.1613], ["Si", 0.0027, 0.75, 0.1613], ["Ge", 0.2472, 0.5, 0.1613], ["Si", 0.5027, 0.25, 0.1613], ["Ge", 0.7472, 0.0, 0.1613], ["Si", 0.5027, 0.75, 0.1613], ["Ge", 0.7472, 0.5, 0.1613], ["Si", 0.1223, 0.125, 0.121], ["Ge", 0.3778, 0.375, 0.121], ["Si", 0.1223, 0.625, 0.121], ["Ge", 0.3778, 0.875, 0.121], ["Si", 0.6223, 0.125, 0.121], ["Ge", 0.8778, 0.375, 0.121], ["Si", 0.6223, 0.625, 0.121], ["Ge", 0.8778, 0.875, 0.121], ["Si", 0.0032, 0.0019, 0.0827], ["Ge", 0.2567, 0.2419, 0.0809], ["Si", 0.0063, 0.4994, 0.0796], ["Ge", 0.2494, 0.7473, 0.0793], ["Si", 0.507, 0.001, 0.0789], ["Ge", 0.7467, 0.2483, 0.0788], ["Si", 0.5014, 0.5018, 0.0799], ["Ge", 0.7523, 0.7444, 0.0803], ["Si", 0.1379, 0.3742, 0.0433], ["Ge", 0.389, 0.1279, 0.0366], ["Si", 0.1202, 0.8798, 0.0431], ["Ge", 0.3804, 0.6239, 0.0367], ["Si", 0.6149, 0.3741, 0.0392], ["Ge", 0.8908, 0.1261, 0.0397], ["Si", 0.6387, 0.8795, 0.0401], ["Ge", 0.8824, 0.6215, 0.0371], ["Si", 0.0425, 0.243, 0.0006], ["Ge", 0.2277, 0.0186, 0.001], ["Si", 0.9841, 0.7821, 0.0009], ["Ge", 0.271, 0.4652, 0.9953], ["Si", 0.4901, 0.273, 0.992], ["Ge", 0.8197, 0.9432, 0.002], ["Si", 0.5316, 0.7414, 0.0023], ["Ge", 0.7273, 0.5072, 0.9961], ["La", 0.277, 0.0417, 0.7387], ["N", 0.3554, 0.5905, 0.5139], ["N", 0.4691, 0.4406, 0.447], ["La", 0.8981, 0.3511, 0.8577], ["La", 0.1477, 0.4196, 0.8027], ["La", 0.2604, 0.6796, 0.7523], ["La", 0.4156, 0.9003, 0.8491], ["O", 0.4288, 0.1778, 0.6904], ["O", 0.4214, 0.5385, 0.77], ["N", 0.1411, 0.128, 0.4215], ["La", 0.7967, 0.9972, 0.8668], ["N", 0.343, 0.1052, 0.8792], ["O", 0.8133, 0.7829, 0.8723], ["O", 0.6838, 0.7882, 0.7381], ["La", 0.6323, 0.1968, 0.6786], ["N", 0.2594, 0.9357, 0.9564], ["O", 0.3107, 0.7469, 0.8825], ["La", 0.9273, 0.6184, 0.7357], ["O", 0.5889, 0.454, 0.5458], ["N", 0.1252, 0.1348, 0.9795], ["La", 0.547, 0.6984, 0.5845], ["La", 0.2436, 0.9884, 0.468], ["O", 0.2652, 0.9878, 0.6674], ["La", 0.387, 0.3567, 0.729], ["N", 0.2687, 0.2526, 0.7806], ["O", 0.2218, 0.7571, 0.4439], ["La", 0.0005, 0.9625, 0.5466], ["La", 0.372, 0.8046, 0.6589], ["O", 0.1582, 0.9389, 0.7857], ["N", 0.1222, 0.519, 0.7388], ["La", 0.0726, 0.9311, 0.6584], ["O", 0.5216, 0.7775, 0.8086], ["La", 0.7819, 0.2147, 0.9584], ["La", 0.0288, 0.2976, 0.7172], ["N", 0.0157, 0.9691, 0.8667], ["La", 0.6883, 0.9584, 0.4899], ["O", 0.8204, 0.1961, 0.8957], ["O", 0.4881, 0.8014, 0.9613], ["O", 0.8156, 0.9885, 0.9506], ["O", 0.5911, 0.4148, 0.7006], ["O", 0.6844, 0.0127, 0.6993], ["La", 0.4482, 0.2259, 0.8213], ["La", 0.5927, 0.4006, 0.8989], ["O", 0.349, 0.616, 0.6929], ["O", 0.8226, 0.0447, 0.5288], ["O", 0.0683, 0.0763, 0.7169], ["O", 0.7312, 0.5543, 0.7675], ["La", 0.5797, 0.9604, 0.7578], ["O", 0.5931, 0.6062, 0.8783], ["N", 0.3844, 0.3657, 0.9736], ["O", 0.9504, 0.8212, 0.707], ["N", 0.3967, 0.3976, 0.868], ["O", 0.7567, 0.9588, 0.8018], ["La", 0.2747, 0.7236, 0.9459], ["La", 0.5705, 0.6139, 0.7201], ["O", 0.335, 0.154, 0.4972], ["La", 0.7549, 0.8315, 0.6772], ["O", 0.3962, 0.86, 0.7266], ["O", 0.9793, 0.538, 0.8774], ["N", 0.5676, 0.2063, 0.9556], ["La", 0.0405, 0.7357, 0.8492], ["La", 0.0197, 0.5088, 0.5222], ["La", 0.4047, 0.0473, 0.5514], ["O", 0.374, 0.5888, 0.6008], ["O", 0.6124, 0.7814, 0.525], ["La", 0.5664, 0.5903, 0.4937], ["O", 0.9418, 0.3435, 0.7901], ["La", 0.9801, 0.5361, 0.9441], ["N", 0.0367, 0.0569, 0.6059], ["La", 0.9976, 0.2724, 0.6043], ["La", 0.7191, 0.2642, 0.5506], ["O", 0.5611, 0.2211, 0.7619], ["La", 0.2586, 0.3206, 0.9109], ["La", 0.7237, 0.3481, 0.7691], ["O", 0.7416, 0.261, 0.6175], ["O", 0.2288, 0.3284, 0.6855], ["La", 0.6714, 0.7414, 0.9182], ["N", 0.9877, 0.4164, 0.6598], ["O", 0.1716, 0.7521, 0.6301], ["O", 0.416, 0.0281, 0.7973], ["O", 0.0044, 0.7317, 0.5209], ["N", 0.0395, 0.5281, 0.4514], ["N", 0.1911, 0.5145, 0.9519], ["N", 0.621, 0.6208, 0.4245], ["La", 0.7847, 0.4383, 0.656], ["O", 0.632, 0.6431, 0.9861], ["O", 0.7763, 0.6219, 0.6841], ["La", 0.451, 0.0278, 0.9359], ["O", 0.581, 0.7522, 0.6485], ["O", 0.4199, 0.2129, 0.5913], ["O", 0.8664, 0.3717, 0.4241], ["O", 0.5741, 0.1206, 0.5176], ["N", 0.0329, 0.757, 0.9549], ["O", 0.1036, 0.2846, 0.8618], ["La", 0.7264, 0.7206, 0.8107], ["La", 0.0484, 0.9727, 0.9332], ["N", 0.2352, 0.5439, 0.5211], ["N", 0.9403, 0.7409, 0.7917], ["La", 0.9552, 0.9373, 0.765], ["O", 0.9734, 0.322, 0.9675], ["O", 0.6794, 0.3429, 0.8402], ["N", 0.2119, 0.9367, 0.5308], ["O", 0.4102, 0.8495, 0.587], ["O", 0.0126, 0.9571, 0.4499], ["O", 0.6949, 0.1878, 0.4448], ["La", 0.2673, 0.5362, 0.451], ["La", 0.3696, 0.4161, 0.5645], ["O", 0.8137, 0.2929, 0.7089], ["La", 0.9902, 0.7493, 0.4544], ["La", 0.4108, 0.5912, 0.8387], ["La", 0.488, 0.22, 0.4598], ["O", 0.2088, 0.621, 0.817], ["O", 0.7843, 0.8064, 0.4456], ["La", 0.1836, 0.5177, 0.6548], ["La", 0.237, 0.7432, 0.5612], ["La", 0.2868, 0.1858, 0.6409], ["N", 0.9083, 0.3598, 0.5508], ["La", 0.1653, 0.0951, 0.8366], ["N", 0.7571, 0.4583, 0.947], ["O", 0.5843, 0.9245, 0.8917], ["O", 0.4799, 0.9884, 0.446], ["O", 0.1967, 0.3641, 0.6035]]}, "structure_after_r2scan": {"lattice_angstrom": [[11.106, 0.0, 0.0], [0.0, 11.106, 0.0], [0.0, 0.0, 34.422]], "sites_fractional": [["Si", 0.0338, 0.0211, 0.4068], ["Ge", 0.235, 0.2453, 0.408], ["Si", 0.9754, 0.4661, 0.4102], ["Ge", 0.2895, 0.7965, 0.3953], ["Si", 0.4556, 0.9576, 0.4007], ["Ge", 0.7595, 0.2606, 0.4057], ["Si", 0.5308, 0.5059, 0.4046], ["Ge", 0.7298, 0.7262, 0.4059], ["Si", 0.1133, 0.3694, 0.364], ["Ge", 0.3752, 0.1276, 0.3639], ["Si", 0.1234, 0.8825, 0.3605], ["Ge", 0.3854, 0.621, 0.3622], ["Si", 0.6264, 0.3717, 0.3617], ["Ge", 0.8801, 0.1186, 0.3671], ["Si", 0.6187, 0.8707, 0.3651], ["Ge", 0.8837, 0.6203, 0.3664], ["Si", 0.998, 0.245, 0.3235], ["Ge", 0.2488, 0.0054, 0.3215], ["Si", 0.0026, 0.7482, 0.3238], ["Ge", 0.2419, 0.4977, 0.3243], ["Si", 0.5031, 0.2475, 0.323], ["Ge", 0.7459, 0.9992, 0.325], ["Si", 0.5049, 0.7489, 0.3223], ["Ge", 0.7508, 0.502, 0.3235], ["Si", 0.1223, 0.125, 0.2823], ["Ge", 0.3778, 0.375, 0.2823], ["Si", 0.1223, 0.625, 0.2823], ["Ge", 0.3778, 0.875, 0.2823], ["Si", 0.6223, 0.125, 0.2823], ["Ge", 0.8778, 0.375, 0.2823], ["Si", 0.6223, 0.625, 0.2823], ["Ge", 0.8778, 0.875, 0.2823], ["Si", 0.0027, 0.0, 0.242], ["Ge", 0.2472, 0.25, 0.242], ["Si", 0.0027, 0.5, 0.242], ["Ge", 0.2472, 0.75, 0.242], ["Si", 0.5027, 0.0, 0.242], ["Ge", 0.7472, 0.25, 0.242], ["Si", 0.5027, 0.5, 0.242], ["Ge", 0.7472, 0.75, 0.242], ["Si", 0.1223, 0.375, 0.2017], ["Ge", 0.3778, 0.125, 0.2017], ["Si", 0.1223, 0.875, 0.2017], ["Ge", 0.3778, 0.625, 0.2017], ["Si", 0.6223, 0.375, 0.2017], ["Ge", 0.8778, 0.125, 0.2017], ["Si", 0.6223, 0.875, 0.2017], ["Ge", 0.8778, 0.625, 0.2017], ["Si", 0.0027, 0.25, 0.1613], ["Ge", 0.2472, 0.0, 0.1613], ["Si", 0.0027, 0.75, 0.1613], ["Ge", 0.2472, 0.5, 0.1613], ["Si", 0.5027, 0.25, 0.1613], ["Ge", 0.7472, 0.0, 0.1613], ["Si", 0.5027, 0.75, 0.1613], ["Ge", 0.7472, 0.5, 0.1613], ["Si", 0.1223, 0.125, 0.121], ["Ge", 0.3778, 0.375, 0.121], ["Si", 0.1223, 0.625, 0.121], ["Ge", 0.3778, 0.875, 0.121], ["Si", 0.6223, 0.125, 0.121], ["Ge", 0.8778, 0.375, 0.121], ["Si", 0.6223, 0.625, 0.121], ["Ge", 0.8778, 0.875, 0.121], ["Si", 0.0016, 0.0024, 0.0833], ["Ge", 0.2536, 0.244, 0.0814], ["Si", 0.004, 0.5009, 0.0799], ["Ge", 0.2468, 0.7488, 0.0799], ["Si", 0.5046, 0.0025, 0.0797], ["Ge", 0.7458, 0.2485, 0.0793], ["Si", 0.4994, 0.502, 0.0802], ["Ge", 0.7499, 0.7452, 0.0804], ["Si", 0.1328, 0.3746, 0.0438], ["Ge", 0.3845, 0.1283, 0.0377], ["Si", 0.1157, 0.8791, 0.0434], ["Ge", 0.3732, 0.6218, 0.0381], ["Si", 0.6108, 0.3704, 0.0398], ["Ge", 0.8869, 0.1246, 0.0406], ["Si", 0.6317, 0.8789, 0.0408], ["Ge", 0.8768, 0.6199, 0.0372], ["Si", 0.035, 0.2429, 0.002], ["Ge", 0.2212, 0.0219, 0.0023], ["Si", 0.976, 0.783, 0.0013], ["Ge", 0.2649, 0.4644, 0.9955], ["Si", 0.4808, 0.2719, 0.993], ["Ge", 0.8116, 0.9434, 0.0036], ["Si", 0.5224, 0.7385, 0.0046], ["Ge", 0.7194, 0.5052, 0.9968], ["La", 0.2519, 0.0443, 0.7403], ["N", 0.3484, 0.6065, 0.5054], ["N", 0.4633, 0.442, 0.4436], ["La", 0.8796, 0.3462, 0.8616], ["La", 0.12, 0.4204, 0.8047], ["La", 0.2194, 0.6891, 0.7563], ["La", 0.3966, 0.8984, 0.8528], ["O", 0.3762, 0.185, 0.6964], ["O", 0.381, 0.5397, 0.7737], ["N", 0.1367, 0.1214, 0.4217], ["La", 0.7802, 0.9918, 0.8725], ["N", 0.3223, 0.1089, 0.8813], ["O", 0.8006, 0.7749, 0.8772], ["O", 0.6751, 0.7893, 0.7445], ["La", 0.5833, 0.1916, 0.6929], ["N", 0.2522, 0.9377, 0.9579], ["O", 0.286, 0.747, 0.8843], ["La", 0.8914, 0.6089, 0.7394], ["O", 0.5577, 0.4139, 0.5313], ["N", 0.124, 0.141, 0.9803], ["La", 0.5317, 0.7189, 0.5836], ["La", 0.24, 0.9828, 0.4674], ["O", 0.2388, 0.9755, 0.671], ["La", 0.3263, 0.3817, 0.7259], ["N", 0.2396, 0.2577, 0.7787], ["O", 0.2265, 0.7527, 0.4425], ["La", 0.0063, 0.0324, 0.5466], ["La", 0.352, 0.797, 0.6632], ["O", 0.1297, 0.9293, 0.784], ["N", 0.0958, 0.5137, 0.7395], ["La", 0.0449, 0.933, 0.6603], ["O", 0.4969, 0.7715, 0.8104], ["La", 0.7695, 0.2161, 0.9616], ["La", 0.9913, 0.296, 0.7189], ["N", 0.003, 0.9628, 0.8694], ["La", 0.6764, 0.9451, 0.4901], ["O", 0.8062, 0.1932, 0.899], ["O", 0.4754, 0.7953, 0.9635], ["O", 0.8028, 0.99, 0.9527], ["O", 0.5454, 0.4134, 0.7102], ["O", 0.6335, 1.0, 0.7005], ["La", 0.4185, 0.2274, 0.8205], ["La", 0.5681, 0.3919, 0.9011], ["O", 0.3071, 0.6102, 0.6945], ["O", 0.8058, 0.0254, 0.5319], ["O", 0.041, 0.0795, 0.7145], ["O", 0.6967, 0.551, 0.7747], ["La", 0.5562, 0.9541, 0.7639], ["O", 0.5731, 0.5999, 0.8802], ["N", 0.3779, 0.3656, 0.9735], ["O", 0.9333, 0.8083, 0.7076], ["N", 0.3748, 0.3926, 0.8685], ["O", 0.7368, 0.9519, 0.8078], ["La", 0.2596, 0.7236, 0.9488], ["La", 0.5394, 0.6183, 0.7319], ["O", 0.3168, 0.1549, 0.5], ["La", 0.7262, 0.8255, 0.6816], ["O", 0.3771, 0.8448, 0.7297], ["O", 0.9668, 0.5301, 0.8792], ["N", 0.5557, 0.2028, 0.9565], ["La", 0.0215, 0.7334, 0.8534], ["La", 0.0444, 0.4546, 0.5241], ["La", 0.3836, 0.0461, 0.5542], ["O", 0.3753, 0.593, 0.594], ["O", 0.6019, 0.7714, 0.5207], ["La", 0.5793, 0.5785, 0.4902], ["O", 0.9112, 0.3432, 0.7916], ["La", 0.9704, 0.5348, 0.9457], ["N", 0.049, 0.0813, 0.6097], ["La", 0.9645, 0.2898, 0.6107], ["La", 0.7115, 0.2453, 0.5483], ["O", 0.5591, 0.1837, 0.7624], ["La", 0.2389, 0.312, 0.9121], ["La", 0.696, 0.3424, 0.7752], ["O", 0.739, 0.2798, 0.6128], ["O", 0.1753, 0.3331, 0.6772], ["La", 0.6552, 0.7288, 0.9214], ["N", 0.9372, 0.4368, 0.6642], ["O", 0.1451, 0.7508, 0.6312], ["O", 0.3789, 0.0265, 0.8001], ["O", 0.0277, 0.6673, 0.5273], ["N", 0.0439, 0.5258, 0.4492], ["N", 0.1816, 0.5157, 0.9531], ["N", 0.6249, 0.613, 0.4219], ["La", 0.7315, 0.4348, 0.6626], ["O", 0.6246, 0.641, 0.9896], ["O", 0.7284, 0.6185, 0.6909], ["La", 0.4409, 0.0267, 0.9376], ["O", 0.5577, 0.7604, 0.6476], ["O", 0.3866, 0.2113, 0.5955], ["O", 0.865, 0.3747, 0.422], ["O", 0.5589, 0.1015, 0.521], ["N", 0.023, 0.7574, 0.9551], ["O", 0.0812, 0.2752, 0.8626], ["La", 0.706, 0.7212, 0.8168], ["La", 0.0416, 0.9764, 0.9351], ["N", 0.2656, 0.5386, 0.5143], ["N", 0.9189, 0.7328, 0.7942], ["La", 0.9274, 0.9241, 0.7671], ["O", 0.9634, 0.3215, 0.9692], ["O", 0.6499, 0.3262, 0.8429], ["N", 0.1856, 0.9245, 0.529], ["O", 0.3866, 0.8567, 0.5874], ["O", 0.0091, 0.942, 0.446], ["O", 0.6875, 0.2027, 0.4472], ["La", 0.2658, 0.5308, 0.4401], ["La", 0.3586, 0.4057, 0.57], ["O", 0.7769, 0.2894, 0.7126], ["La", 0.9993, 0.7371, 0.4661], ["La", 0.3839, 0.5897, 0.8417], ["La", 0.4823, 0.2296, 0.4673], ["O", 0.1803, 0.622, 0.819], ["O", 0.7879, 0.7807, 0.4514], ["La", 0.1268, 0.5363, 0.66], ["La", 0.207, 0.7404, 0.5654], ["La", 0.2445, 0.1728, 0.6433], ["N", 0.9125, 0.3166, 0.5457], ["La", 0.1453, 0.0865, 0.8377], ["N", 0.7442, 0.4602, 0.9468], ["O", 0.5702, 0.9175, 0.8929], ["O", 0.4739, 0.9938, 0.4465], ["O", 0.1536, 0.4001, 0.5888]]}, "definitions": "The barrier for holes is the channel's valence edge less the insulator's, and that for electrons is the insulator's conduction edge less the channel's. By our own rule, the glass's valence edge passes over one filled level for every 20 anions, which in oxides usually puts it 0.2 to 0.7 eV under the highest, and with nitrogen can put it further. Its conduction edge passes over up to as many empty levels that are spread over fewer than ten atoms.", "notes_on_the_results": {"why_null": "Most of this design's stacks have no gap, so charge can cross their interfaces and pin the line-up. The mean barriers are left null, as are those of each stack with no gap."}, "run_times": ["r²SCAN and HSE06 on the channel's crystal in our DFT code (8 atoms): 40 s on 16 vCPUs (AMD EPYC).", "melt, quench and vibrations of the glass with PET-MAD, 6 runs (92 atoms): 809 to 1,671 s each on 4 vCPUs (AMD EPYC, Intel Xeon).", "r²SCAN relaxation of the glass in our DFT code, 6 runs (92 atoms): 412 to 1,314 s each on 16 vCPUs (AMD EPYC).", "levels of the glass in our DFT code, once with HSE06 and twice with dielectric-dependent PBE0, 6 runs (92 atoms): 327 to 481 s each on 16 vCPUs (AMD EPYC).", "melt and quench of the insulator on the channel with PET-MAD, 10 runs (210 atoms): 487 to 1,163 s each on 16 vCPUs (AMD EPYC, Intel Xeon).", "r²SCAN relaxation of the stack in our DFT code, 10 runs (210 atoms): 398 to 913 s each on 16 vCPUs (AMD EPYC, Intel Xeon)."]}